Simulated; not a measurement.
{"formula": "Hf2TeS6", "space_group": "C2/m", "property": "point defect", "of": {"defect": "Nb on Hf's site"}, "method": {"name": "HSE06 supercell at one k-point, with the atoms held where r²SCAN+rVV10 left them after a search in PBEsol, and corrected for its size", "program": "VASP 6.6.1, with our DFT code for the band gap and the permittivities, and pydefect 0.10.1 for the correction"}, "notes": ["Charges from +1 to −3 were calculated, in a supercell of 54 atoms whose images lie 11.0 Å apart. There, at one mean-value k-point, away from Γ, VASP relaxed 19 defect structures with PBEsol, and then, with r²SCAN+rVV10, the best at each charge that the defect held. A relaxation stops, often at its first step in the second functional, once it is predicted to gain under 4 meV more in the first or 8 meV in the second, and that gain is counted. One that runs out of steps may have up to 50 meV left. The size correction (after Kumagai and Oba) uses a static permittivity of 5 to 137 by axis.", "Where Nb has a partly filled d or f shell, its levels are less sure, since its structures and spins come from semilocal functionals, and a hybrid too can misplace such a shell.", "Each charge's spin was chosen at a k-point that splits degenerate levels, and in PBEsol unless another came close there, so a higher one may be the true one. Only the nearest neighbours are listed, so longer bonds may be left out.", "The remaining notes are on the crystal's structure and ground state.", "The gap in r²SCAN+rVV10 is typically 20 to 30% too narrow, by our tests."], "structure": {"cell": {"a": 16.123, "b": 3.676, "c": 7.354, "beta": 102.36}, "sites": [["Hf", "4i", 0.3307, 0, 0.6625], ["Te", "2a", 0, 0, 0], ["S", "4i", 0.1673, 0, 0.0951], ["S", "4i", 0.1698, 0, 0.5785], ["S", "4i", 0.4932, 0, 0.7389]], "relaxed_in": "r²SCAN+rVV10", "starting_structure": "a calculated one from the Alexandria database"}, "values": {"host_band_gap_eV": 1.75, "stable_charges": [1, 0, -1], "transition_levels": [{"charges": "+1/0", "above_valence_band_eV": 1.02, "below_conduction_band_eV": 0.73}, {"charges": "0/-1", "above_valence_band_eV": 1.44, "below_conduction_band_eV": 0.32}]}, "ground_state": {"method": "r²SCAN+rVV10", "program": "our DFT code", "energy_above_hull_meV_per_atom": 71, "magnetic_order": "none"}, "notes_on_the_results": {"notes": ["VASP then ran HSE06 on four of the defect's structures and on the perfect cell, with the atoms held. Those are the states that were stable in r²SCAN or might become so, with any other spin that lay lowest in PBEsol but that neither of the two could hold, and the hybrid hasn't tested any other charge. The valence-band top is the perfect cell's highest level, moved by r²SCAN's step from its k-point to the true top, and the gap of 1.8 eV is HSE06's by our DFT code. These values leave out spin–orbit coupling, which hardly changes the ground state's gap.", "As the Fermi level rises through the gap, the defect's charge goes from +1 to 0, then −1. (+1/0) lies 1.02 eV above the valence-band top and 0.73 eV below the conduction-band bottom. (0/−1) lies 1.44 eV above the valence-band top and 0.32 eV below the conduction-band bottom.", "Counting from the valence-band top, the study from r²SCAN+rVV10's energies, in the same gap, has (+1/0) at 1.05 eV; (0/−1) at 1.33 eV.", "At a charge of +1, it has 6 S at 2.45 to 2.52 Å, where Hf had 6 S at 2.55 Å. At a charge of 0, with one unpaired electron and 80% of the atoms' spin on one Nb, it has 6 S at 2.50 to 2.55 Å, where Hf had 6 S at 2.55 Å. At a charge of −1, with two unpaired electrons and 78% of the atoms' spin on one Nb, it has 6 S at 2.54 to 2.58 Å, where Hf had 6 S at 2.55 Å."], "on_the_method": {"known_error": "Twenty donors' levels were 0.13 eV from measured ones on average, but the eight deeper than 0.1 eV were 0.3 off and the worst 1.2."}}, "run_times": {"this_property": ["Our DFT code, r²SCAN single point, 2 runs (9 atoms): 9 s (36 k-points) and 13 s (200 k-points) on 4 vCPUs (AMD EPYC).", "Our DFT code, r²SCAN single point with band energies, 3 runs (9 atoms, 36 k-points): from 11 s (bands at 25 k-points) to 22 s (bands at 110 k-points) on 4 vCPUs (AMD EPYC), summing to 48 s.", "Our DFT code, HSE06 single point with band energies (9 atoms, 80 k-points, bands at 4 k-points): 97 s on 16 vCPUs (AMD EPYC).", "Our DFT code, r²SCAN single point with band energies (9 atoms, 96 k-points, bands at 4 k-points): 18 s on 4 vCPUs (Intel Xeon).", "Our DFT code, r²SCAN DFPT Γ-point phonons, permittivity and Born charges with their ground state (9 atoms, 80 k-points, further k-points of its own for the field's response): 38 s on 16 vCPUs (AMD EPYC).", "Our DFT code, r²SCAN DFPT Γ-point phonons with their ground state (9 atoms, 288 k-points): 74 s on 16 vCPUs (Intel Xeon).", "pydefect, finite-size charge corrections, 28 runs: 2 to 4 s each on 4 vCPUs (AMD EPYC), summing to 1.8 min.", "Its runs, timed or not, include those on the perfect crystal, and the semilocal search for the defect's structures."]}}